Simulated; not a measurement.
{"property": "adsorption energy", "adsorbate": "Ni(CO)4", "adsorbate_name": "tetracarbonylnickel", "adsorbate_formula": "C4NiO4", "surface": "bare NiAl(110)", "series": ["Adsorption of the metal carbonyls on bare NiAl(110), changing the metal"], "definition": "The energy of the slab with one adsorbate, less those of the relaxed clean slab and the free adsorbate, so that a negative one means binding. It has no zero-point, thermal or spin–orbit term.", "method": "Plane-wave PAW DFT in our DFT code, with a dipole correction and Gaussian smearing of 0.2 eV, extrapolated to none. r²SCAN+rVV10 relaxed the slabs at a cutoff of 570 eV with a shifted 2×2 mesh, and their energies are single points with a Γ-centred 3×3 mesh. rev-vdW-DF2 and vdW-DF2 each relaxed the lowest structure and its references again, with no search of its own (so a looser form may be lower in it) and with the slab scaled to its own lattice, at 510 eV (570 for vdW-DF2). VASP 6.6.1 repeated the main single points at 600 eV, from two starts of the spins and with a free moment. In at least one of VASP's single points the second start didn't finish, so the first was taken. The free adsorbate is in a box, at Γ with 0.01 eV of smearing, relaxed from a conformer that the learned potential OrbMol chose. Our DFT code's cutoffs are the middle of a smooth edge, and its single points have its search for lower electronic states. The slab's runs have no spin, and that with the adsorbate was tested for a magnetic state.", "slab": "The slab was cut from the bulk crystal, with 4 atomic layers. The lowest 2 are held at the bulk's places. Its cell has 32 Ni and 32 Al, and one adsorbate on one side, which is 1.08 per nm².", "search": "The learned potential PET-MAD with D3 and another learned potential proposed poses from 240 starts and 64 further moves. DFT took a few steps in 12 trials, and went on to relax 4. The search was for the whole molecule, and didn't look for its reactions, whose products may lie much lower. Starts were put in contact, so a barrier may lie between the gas and a structure here.", "known_errors": "Against 16 measured energies of NH₃ and small organic molecules on Cu, Ag, Au and Pt, r²SCAN+rVV10 failed our check. It missed them by 0.22 eV on average (31% of their mean), always binding too strongly, and changes between like cases by 0.22 eV (42%). The other methods' errors in the energies were 11% in rev-vdW-DF2, 34% in vdW-DF2 and 55% in RPBE (4 cases). None of those adsorbates had Ni. Against the RPA on its own structures, on Cu, Ru, Mo and TiN, r²SCAN+rVV10 bound molecules more strongly by 0.42 eV on average (44%, in 38 cases), and atoms and radicals by 0.45 eV (12%, in 17). rev-vdW-DF2 did so by 21% and 13%. In 70 random cases, two searches that were at least as thorough as this one differed by over 0.05 eV in five (by up to 1.2 eV, or about 50%), and in a sixth only one of them found a minimum with the molecule whole. So a lower structure is missed in a few per cent or more. In 25 cases, 1.3 to 2 times the area moved the energy by 0.02 eV on average (1%), and 0.19 at most. On ten metallic faces two more held layers moved CO's and O's energies by 0.06 eV on average (2%), and by 0.13 at most.", "doubts": ["Some of these results are doubtful; see the notes after them."], "adsorption_energy_eV": {"r²SCAN+rVV10": -2.05, "rev-vdW-DF2": -1.72, "vdW-DF2": -0.46, "r²SCAN+rVV10 in VASP": -2.06}, "agreement": "The 3 functionals agree on the sign. They span 1.59 eV, or 78% of r²SCAN+rVV10's value.", "lower_product_from_another_start": {"about": "So in r²SCAN+rVV10 the whole adsorbate is at best metastable. The barrier to this wasn't calculated and may be high, and other products may lie lower.", "binding": "It is split into C3NiO3 (bonded to the surface's Al and Ni) and CO (bonded to the surface's Ni). Within the adsorbate 1 Ni–C bond opened.", "energy_from_the_same_zero_eV": {"r²SCAN+rVV10": -2.48, "rev-vdW-DF2": -2.15, "vdW-DF2": -0.82}}, "in_r²SCAN+rVV10": {"geometry": {"about": "A bond here is a distance within 0.4 Å of the sum of two covalent radii, or 0.3 Å with H.", "binding": "2 of its C are each bonded to 1 Ni of the surface; its Ni is bonded to 2 Al and 2 Ni of the surface.", "bonds_to_the_surface": {"adsorbate C (which had bonds to 1 Ni and 1 O) to surface Ni": {"ang": [1.78, 1.78], "bond_index_ICOBI": [0.56, 0.56]}, "adsorbate Ni (which had bonds to 4 C) to surface Ni": {"ang": [2.51, 2.51], "bond_index_ICOBI": [0.1, 0.1]}, "adsorbate Ni (which had bonds to 4 C) to surface Al": {"ang": [2.67, 2.67], "bond_index_ICOBI": [0.23, 0.23]}}, "height_of_its_lowest_C_over_the_outermost_Al_and_Ni_ang": 1.84, "its_most_changed_bonds_free_and_adsorbed_ang": {"Ni–C": [[1.795, 2.138], [1.795, 2.137], [1.795, 1.801], [1.795, 1.8]], "C–O": [[1.138, 1.164], [1.138, 1.164], [1.138, 1.138], [1.138, 1.138]]}, "largest_move_in_the_slab_but_for_H_ang": {"Ni": 0.37}, "shortest_distance_to_its_periodic_images_ang": 5.87}, "parts_of_the_energy_eV": {"straining_the_slab": 0.68, "straining_the_adsorbate": 2.33, "between_its_periodic_images_without_the_slab": 0.0, "joining_the_two_in_those_shapes": -5.06}, "rVV10's_term_within_the_whole_eV": -0.57, "bader_charges_e": {"net_on_the_adsorbate's_atoms": -0.93, "at_its_closest_bonds_before_and_after": {"adsorbate C (which had bonds to 1 Ni and 1 O)": [1.03, 0.81], "surface Ni": [-1.81, -1.26], "adsorbate Ni (which had bonds to 4 C)": [0.61, 0.12], "surface Al": [1.51, 1.6]}}, "dipole_of_the_free_adsorbate_debye": 0.0, "work_function_clean_and_covered_eV": [4.87, 5.05], "d_band_centre_of_the_clean_site_from_the_fermi_level_eV": {"Ni": -1.65}, "structure": {"about": "In Å, from the slab's nearest atom, with z along the outward normal.", "cell_ang": [[11.43, 0.0, 0.0], [-5.715, 8.082, 0.0], [0.0, 0.0, 27.0]], "adsorbate": ["Ni -1.72 0.00 1.82", "C -1.73 -1.46 2.88", "O -1.73 -2.30 3.64", "C -3.86 0.00 1.74", "O -4.50 0.00 2.71", "C -1.72 1.45 2.89", "O -1.71 2.29 3.66", "C 0.41 0.00 1.73", "O 1.06 0.00 2.70"], "nearest_atoms_of_the_slab": ["Ni 0.00 0.00 0.00", "Ni -3.45 0.00 0.00", "Al -1.72 -1.97 0.01", "Al -1.73 1.97 0.01", "Al 1.22 2.11 -0.08", "Al -4.67 -2.10 -0.08", "Al 1.22 -2.11 -0.08", "Al -4.67 2.11 -0.08", "Ni 2.65 0.00 -0.23", "Ni -6.10 0.00 -0.23", "Al -1.72 0.00 -2.04"]}}, "as_the_other_functionals_relaxed_it": {"rev-vdW-DF2": {"lattice_longer_by_percent": 0.8, "bond_from_its_C_to_Ni_ang": 1.8}, "vdW-DF2": {"lattice_longer_by_percent": 2.8, "binding": "2 of its C are each bonded to 1 Ni of the surface; its Ni is bonded to 2 Ni of the surface.", "bond_from_its_C_to_Ni_ang": 1.84}}, "orbital_levels_from_the_vacuum_eV": {"about": "An empty level within 1.2 eV of the vacuum is left out.", "r²SCAN+rVV10": {"free_adsorbate": {"highest_filled": -6.83, "lowest_empty": -1.99}}}, "notes_on_the_results": {"doubts": ["It counts as whole, but has 2 Ni–C bonds stretched by over 18%, and so has gone part of the way to a reaction."]}, "runs_below": "They are those on the slab with its adsorbate, and any that ran out of memory. The references' had like inputs, and are left out with their warnings. The first steps were stopped after six on purpose, which our DFT code can call a failure.", "run_times": ["relaxations with a learned potential, and not DFT (73 atoms): 37 s on one shared H100.", "search for poses with the learned potential PET-MAD-S 1.6.0 and D3 (73 atoms): 859 s on 16 vCPUs (AMD EPYC).", "r²SCAN+rVV10 first steps from several poses in our DFT code, 4 runs (73 atoms): 157 to 460 s each on 8 vCPUs (AMD EPYC).", "r²SCAN+rVV10 relaxation in our DFT code, 4 runs (73 atoms): 68 to 344 s each on 8 vCPUs (AMD EPYC).", "r²SCAN+rVV10 single point in our DFT code (73 atoms): 665 s on 16 vCPUs (AMD EPYC).", "r²SCAN+rVV10 single point in our DFT code (73 atoms): 377 s on 8 vCPUs (AMD EPYC).", "rev-vdW-DF2 relaxation in our DFT code, 2 runs (73 atoms): 175 to 201 s each on 8 vCPUs (AMD EPYC).", "rev-vdW-DF2 single point in our DFT code, 2 runs (73 atoms): 81 to 96 s each on 8 vCPUs (AMD EPYC).", "vdW-DF2 relaxation in our DFT code, 2 runs (73 atoms): 184 to 314 s each on 8 vCPUs (AMD EPYC).", "vdW-DF2 single point in our DFT code, 2 runs (73 atoms): 107 to 112 s each on 8 vCPUs (AMD EPYC)."]}